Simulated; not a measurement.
{"formula": "Sc3IrSi3", "space_group": "Pnma", "property": "band gap", "method": {"name": "HSE06, without phonons or spin–orbit coupling", "program": "dft", "known_error": "In our tests HSE06 closed several narrow gaps, of up to 0.3 eV, and an optical one of 0.75 eV. A zero can also be false where the real crystal has a lower symmetry."}, "values": {"band_gap_eV": 0.0, "band_gap_with_spin_orbit_eV": null}, "structure": {"cell": {"a": 11.626, "b": 4.036, "c": 10.161}, "sites": [["Sc", "4c", 0.02, 0.25, 0.1223], ["Sc", "4c", 0.1023, 0.25, 0.419], ["Sc", "4c", 0.2996, 0.25, 0.158], ["Ir", "4c", 0.177, 0.25, 0.8887], ["Si", "4c", 0.0453, 0.25, 0.6936], ["Si", "4c", 0.3217, 0.25, 0.5125], ["Si", "4c", 0.3417, 0.25, 0.7487]], "relaxed_in": "r²SCAN", "starting_structure": "a calculated one from the Materials Project"}, "ground_state": {"method": "r²SCAN", "program": "dft", "energy_above_hull_meV_per_atom": 0, "band_gap_eV": 0.0, "band_gap_with_spin_orbit_eV": 0.0, "magnetic_order": "none"}, "notes_on_the_results": {"notes": ["HSE06 with spin–orbit coupling wasn't run, since so plain a metal would have no gap with it either."]}, "run_times": {"this_property": ["HSE06 single point with band energies (28 atoms, 63 k-points, bands at 15 k-points): 12 min on 32 vCPUs (AMD EPYC)."]}}